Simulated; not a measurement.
{"formula": "Gd2Cu2Cd", "space_group": "P4/mbm", "property": "Bader charges", "method": {"name": "r²SCAN, with Bader's analysis of the density", "program": "our DFT code", "known_error": "In our tests on over 100 crystals, our DFT code's and VASP's mean charges of an element differed by 0.01 e in the median, and by about 0.3 e at most, in perchlorates, where our DFT code's match a calculation with all the electrons."}, "notes": ["A Bader charge is not an oxidation state: in a salt it's usually smaller, and in an alloy it also counts how the atoms share the space.", "Our own script averages the atoms' charges, and gives any maximum of the density on a bond between two like atoms of a non-metal or metalloid to those atoms.", "Electrons between the atoms, as in an electride, count as an atom's unless the density has a maximum there.", "The remaining notes are on the crystal's structure and ground state.", "r²SCAN can choose the wrong magnetic order in a metal."], "structure": {"cell": {"a": 7.525, "c": 3.798}, "sites": [["Gd", "4g", 0.1742, 0.6742, 0], ["Cu", "4h", 0.3807, 0.8807, 0.5], ["Cd", "2b", 0, 0, 0.5]], "relaxed_in": "r²SCAN", "starting_structure": "a calculated one from the Open Quantum Materials Database"}, "values": {"mean_charges_e": {"Gd": 1.41, "Cu": -1.06, "Cd": -0.7}, "mean_basin_volumes_Å3": {"Gd": 19.1, "Cu": 20.9, "Cd": 27.5}}, "ground_state": {"method": "r²SCAN", "program": "our DFT code", "energy_above_hull_meV_per_atom": 11, "magnetic_order": "ferromagnetic"}, "notes_on_the_results": {"notes": ["The remaining notes are on the crystal's structure and ground state.", "The crystal lies 11 meV per atom above another structure of this formula, one built by analogy with a form of Nd₂Cu₂Cd, in space group Cmmm."]}, "run_times": {"this_property": ["Our DFT code, r²SCAN single point with Bader charges (10 atoms, 400 k-points, spin-polarised): 59 s on 16 vCPUs (AMD EPYC)."]}}